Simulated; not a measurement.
{"formula": "Ag5Al3", "space_group": "P-1", "property": "electric field gradients and quadrupole couplings", "method": {"name": "r²SCAN", "program": "dft", "known_error": "In our tests on 74 crystals, 83 quadrupole couplings of various elements lay typically 10% from the measured ones, and within 25% four times in five, though small ones can be far off."}, "notes": ["The gradients are for atoms at rest. Vzz is the tensor's principal value of largest size. A coupling is the size of eQVzz/h, for the isotope's tabulated quadrupole moment Q (Stone, IAEA, INDC(NDS)-0833, 2021). A site's number counts its element's sites in the structure's order."], "caution": "Some of these results are doubtful; see the notes after them.", "values": {"sites": {"Ag1": {"Vzz_1e21_V_per_m2": 2.02, "asymmetry": 0.99}, "Ag2": {"Vzz_1e21_V_per_m2": 2.14, "asymmetry": 0.55}, "Ag3": {"Vzz_1e21_V_per_m2": -2.83, "asymmetry": 0.42}, "Al1": {"Vzz_1e21_V_per_m2": 0.8, "asymmetry": 0.78, "Vzz_axis": "at 88° to its shortest bond (to Ag)", "isotope": "27Al", "quadrupole_coupling_size_MHz": 2.85, "highest_NQR_line_MHz": 0.782}, "Al2": {"Vzz_1e21_V_per_m2": -0.47, "asymmetry": 0.42, "Vzz_axis": "at 27° to its shortest bond (to Ag)", "isotope": "27Al", "quadrupole_coupling_size_MHz": 1.66, "highest_NQR_line_MHz": 0.483}}}, "structure": {"cell": {"a": 4.982, "b": 5.027, "c": 5.656, "alpha": 71.13, "beta": 88.77, "gamma": 79.46}, "sites": [["Ag", "1a", 0, 0, 0], ["Ag", "2i", 0.2516, 0.5172, 0.8556], ["Ag", "2i", 0.4881, 0.9824, 0.2616], ["Al", "1b", 0, 0, 0.5], ["Al", "2i", 0.2434, 0.5002, 0.363]], "relaxed_in": "r²SCAN", "starting_structure": "a calculated one from the Alexandria database"}, "ground_state": {"method": "r²SCAN", "program": "dft", "energy_above_hull_meV_per_atom": 22, "magnetic_order": "none"}, "notes_on_the_results": {"notes": ["By Löwdin's projections, Al1's p orbital along the axis of Vzz holds 0.81 electrons, and the two across it 0.89 each on average; Al2's p orbital along the axis of Vzz holds 0.93 electrons, and the two across it 0.83 each on average. These counts move charge from anions to cations, so they compare only between sites with like neighbours, and to about 0.03 electron. In our tests an imbalance of under 0.2 electron followed the gradient poorly.", "At Ag1, Ag2 and Ag3, a coarser mesh of k-points may change the gradient by up to a quarter, or by 0.04 × 10²¹ V/m² where it is small.", "Where the asymmetry is near 1, Vzz's sign and axis say little."]}, "run_times": {"this_property": ["r²SCAN single point with electric field gradients, 2 runs (8 atoms): 37 s (1,540 k-points) and 74 s (3,276 k-points) on 16 vCPUs (Intel Xeon).", "r²SCAN single point (8 atoms, 720 k-points): 23 s on 16 vCPUs (Intel Xeon).", "Together these used 36 vCPU-minutes."]}}